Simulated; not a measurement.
{"formula": "Ba3Ni7B2", "space_group": "R-3m", "property": "electric field gradients and quadrupole couplings", "method": {"name": "r²SCAN", "program": "our DFT code", "known_error": "In our tests on 74 crystals, 83 quadrupole couplings of various elements lay typically 10% from the measured ones, and within 25% four times in five, though small ones can be far off."}, "notes": ["The gradients are for atoms at rest. Vzz is the tensor's principal value of largest size. A coupling is the size of eQVzz/h, for the isotope's tabulated quadrupole moment Q (Stone, IAEA, INDC(NDS)-0833, 2021). A site's number counts its element's sites in the structure's order."], "caution": "Some of these results are doubtful; see the notes after them.", "values": {"sites": {"Ba1": {"Vzz_1e21_V_per_m2": 32.6, "asymmetry": 0.0, "isotope": "137Ba", "quadrupole_coupling_size_MHz": 186, "highest_NQR_line_MHz": 93.1}, "Ba2": {"Vzz_1e21_V_per_m2": -5.16, "asymmetry": 0.0, "isotope": "137Ba", "quadrupole_coupling_size_MHz": 29.5, "highest_NQR_line_MHz": 14.7}, "Ni1": {"Vzz_1e21_V_per_m2": -2.65, "asymmetry": 0.0, "isotope": "61Ni", "quadrupole_coupling_size_MHz": 10.4, "highest_NQR_line_MHz": 5.19}, "Ni2": {"Vzz_1e21_V_per_m2": 3.19, "asymmetry": 0.54, "isotope": "61Ni", "quadrupole_coupling_size_MHz": 12.5, "highest_NQR_line_MHz": 6.53}, "B": {"Vzz_1e21_V_per_m2": -0.21, "asymmetry": 0.0, "Vzz_axis": "along c", "isotope": "11B", "quadrupole_coupling_size_MHz": 0.204, "highest_NQR_line_MHz": 0.102}}}, "structure": {"cell": {"a": 5.411, "c": 22.17}, "sites": [["Ba", "3a", 0, 0, 0], ["Ba", "6c", 0, 0, 0.1455], ["Ni", "3b", 0, 0, 0.5], ["Ni", "18h", 0.1577, 0.8423, 0.3929], ["B", "6c", 0, 0, 0.3279]], "relaxed_in": "r²SCAN", "starting_structure": "a calculated one from the Alexandria database"}, "ground_state": {"method": "r²SCAN", "program": "our DFT code", "energy_above_hull_meV_per_atom": 144, "magnetic_order": "none"}, "notes_on_the_results": {"notes": ["By Löwdin's projections, B's p orbital along the axis of Vzz holds 0.99 electrons, and the two across it 0.89 each on average. These counts move charge from anions to cations, so they compare only between sites with like neighbours, and to about 0.03 electron. In our tests an imbalance of under 0.2 electron followed the gradient poorly.", "The gradient at Ni1 and Ni2 is less sure than the known error says. In our repeats of gradients over 0.3 × 10²¹ V/m² that passed our other checks, our DFT code's and VASP's sizes differed by over a quarter at 17 of 48 sites of Ni and 12 of 44 of Ir, against 4% of all others.", "At Ba1, Ba2, Ni1 and Ni2, a coarser mesh of k-points may change the gradient by up to a quarter, or by 0.04 × 10²¹ V/m² where it is small."]}, "run_times": {"this_property": ["Our DFT code, r²SCAN single point with electric field gradients (12 atoms, 1,323 k-points): 29 s on 16 vCPUs (Intel Xeon).", "Our DFT code, r²SCAN single point with electric field gradients (12 atoms, 500 k-points): 34 s on 4 vCPUs (Intel Xeon).", "Our DFT code, r²SCAN single point (12 atoms, 500 k-points): 50 s on 4 vCPUs (Intel Xeon).", "Together these used 13 vCPU-minutes."]}}